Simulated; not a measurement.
{"formula": "Mn5Si3O12", "space_group": "Ia-3d", "property": "the elastic constants, and the bulk, shear and Young's moduli", "method": {"name": "small strains, starting from the crystal as relaxed in vdW-DF3-opt2", "program": "VASP 6.6.1", "run_in": "vdW-DF3-opt2", "as_run": ["VASP strained the relaxed crystal, in vdW-DF3-opt2."], "in_general": "The cell is strained slightly along each independent direction, its atoms are relaxed, and the elastic constants are read from the stresses, in the ground state's own method and magnetic order. The moduli are Hill's means for a dense polycrystal at 0 K. They say how a perfect crystal gives at first, and nothing of when it yields or breaks. Our DFT code, VASP or ABINIT gives the forces and stresses, and our own scripts fit the constants to them. Outside our DFT code they also relax the atoms, and they correct VASP's stress for its cutoff.", "caveats": ["The ground state's runs didn't search the filling of the open d or f shell, so a state of lower energy, perhaps with a gap, may have been missed."]}, "notes": ["VASP strained the relaxed crystal, in vdW-DF3-opt2."], "values": {"bulk_modulus_in_GPa": null, "shear_modulus_in_GPa": null, "Young's_modulus_in_GPa": null}, "structure": {"cell": {"a": 11.804}, "sites": [["Mn", "16a", 0, 0, 0], ["Mn", "24c", 0.125, 0, 0.25], ["Si", "24d", 0.375, 0, 0.25], ["O", "96h", 0.035, 0.0535, 0.6566]], "relaxed_in": "vdW-DF3-opt2", "starting_structure": "a measured one from the Crystallography Open Database"}, "notes_on_the_results": {"notes": ["Stiffness: no result. This state's structure is not its own minimum, so it has no elastic constants."]}, "run_times": {"this_calculation": ["VASP, vdW-DF3-opt2 single point, 11 runs (80 atoms, spin-polarised): from 13 min (3×3×3 k-mesh, light settings) to 2.1 h (4×4×4 k-mesh) on 32 vCPUs, summing to 7.0 h.", "The learned potential PET-OMat, finite-difference Hessian to precondition DFT's relaxation, 2 runs (80 atoms): 22 to 69 s each on 4 vCPUs (AMD EPYC).", "VASP, vdW-DF3-opt2 relaxation, unfinished (80 atoms, 3×3×3 k-mesh, spin-polarised): 13 h on 32 vCPUs (AMD EPYC).", "VASP, vdW-DF3-opt2 relaxation (80 atoms, 3×3×3 k-mesh, spin-polarised, 3 steps): 68 min on 32 vCPUs (AMD EPYC).", "Together these used 661 vCPU-hours."]}}